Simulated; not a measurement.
{"formula": "Zn3BeSe4", "space_group": "I-42m", "property": "Seebeck coefficient against doping and temperature", "of": {"carriers": "holes"}, "method": {"name": "Boltzmann equation at a constant relaxation time, on HSE06's bands with spin–orbit coupling, as our own script fitted them to its levels and r²SCAN's", "program": "The DFT code and BoltzTraP2 26.3.1"}, "notes": ["BoltzTraP2 interpolated the bands from 133 k-points that symmetry leaves distinct, and misses further points near the edges by about 1 meV.", "Each mass is that of one parabolic band with as many holes and the same conductivity or Seebeck coefficient.", "The values without an axis are for grains of all orientations side by side.", "While one sign of carrier conducts, the coefficient depends on how the relaxation time changes with energy, and not on its length. The second set of values has scattering in proportion to the density of states, which in doped crystals missed measurements by more, nearly always falling short, and sometimes had the wrong sign.", "Doping only moves the Fermi level in the static crystal's bands, which is crude at 10²¹ per cm³. Phonon drag and polarons are left out, and whether the crystal can be so doped or so heated isn't calculated.", "The remaining notes are on the crystal's structure and ground state.", "The gap in r²SCAN is typically 20 to 30% too narrow, by our tests."], "caution": "Some of these results are doubtful; see the notes after them.", "structure": {"cell": {"a": 5.542, "c": 11.049}, "sites": [["Zn", "2a", 0, 0, 0], ["Zn", "4d", 0, 0.5, 0.25], ["Be", "2b", 0, 0, 0.5], ["Se", "8i", 0.2342, 0.2342, 0.3815]], "relaxed_in": "r²SCAN", "starting_structure": "a calculated one from the Alexandria database"}, "values": {"net_doping_per_cm3": [1e+18, 1e+19, 1e+20, 1e+21], "seebeck_coefficient_microvolt_per_K": {"300 K": [492, 299, 132, 43], "600 K": [600, 403, 217, 86], "900 K": [667, 470, 278, 126]}, "seebeck_coefficient_with_scattering_by_density_of_states_microvolt_per_K": {"300 K": [392, 212, 82, 16], "600 K": [518, 323, 148, 38], "900 K": [584, 387, 200, 62]}, "seebeck_coefficient_by_axis_microvolt_per_K": {"a": {"300 K": [489, 297, 132, 43], "600 K": [600, 403, 217, 86], "900 K": [667, 470, 278, 125]}, "c": {"300 K": [498, 304, 132, 43], "600 K": [601, 404, 216, 87], "900 K": [667, 469, 278, 126]}}, "conductivity_over_relaxation_time_1e18_per_ohm_m_s": {"300 K": [0.041, 0.41, 4.0, 33], "600 K": [0.039, 0.39, 3.8, 33], "900 K": [0.036, 0.36, 3.6, 32]}, "conductivity_over_relaxation_time_by_axis_1e18_per_ohm_m_s": {"a": {"300 K": [0.042, 0.41, 4.0, 34], "600 K": [0.039, 0.39, 3.8, 33], "900 K": [0.036, 0.36, 3.6, 32]}, "c": {"300 K": [0.04, 0.41, 4.0, 33], "600 K": [0.039, 0.39, 3.8, 33], "900 K": [0.036, 0.36, 3.6, 32]}}, "fermi_level_below_the_valence_band_top_eV": {"300 K": [-0.07, -0.01, 0.08, 0.3], "600 K": [-0.21, -0.09, 0.04, 0.28], "900 K": [-0.38, -0.2, -0.01, 0.26]}, "conductivity_mass_in_electron_masses": {"300 K": [0.68, 0.69, 0.71, 0.84], "600 K": [0.73, 0.73, 0.75, 0.85], "900 K": [0.78, 0.78, 0.79, 0.87]}, "seebeck_mass_in_electron_masses": {"300 K": [0.99, 1.0, 1.1, 1.4], "600 K": [1.1, 1.1, 1.2, 1.5], "900 K": [1.3, 1.3, 1.3, 1.6]}, "highest_power_factor_over_relaxation_time_1e10_W_per_m_K2_s": {"300 K": 7.0, "600 K": 25, "900 K": 51}, "doping_at_that_power_factor_per_cm3": {"300 K": 1e+20, "600 K": 1e+21, "900 K": 1e+21}, "seebeck_coefficient_at_that_power_factor_microvolt_per_K": {"300 K": 116, "600 K": 86, "900 K": 126}, "with_a_coefficient_of_at_least_100_microvolt_per_K": {"highest_power_factor_over_relaxation_time_1e10_W_per_m_K2_s": {"600 K": 24}, "doping_at_that_power_factor_per_cm3": {"600 K": 7e+20}, "seebeck_coefficient_at_that_power_factor_microvolt_per_K": {"600 K": 101}}, "gap_of_these_bands_eV": 2.84}, "ground_state": {"method": "r²SCAN", "program": "dft", "energy_above_hull_meV_per_atom": 10, "magnetic_order": "none"}, "notes_on_the_results": {"notes": ["The bands are r²SCAN's, corrected by a fit to HSE06's own levels at 37 k-points. Near the edges the fit misses a point that is left out of it by about 1 meV, on average.", "The bands have a gap of 2.84 eV, against a gap of 2.34 eV in r²SCAN with spin–orbit coupling.", "Within 0.3 eV of their top, the valence bands have maxima at Γ (one valley) and at Γ (one valley, 0.03 eV lower).", "The highest power factor is sought among the dopings of 10¹⁷ to 10²¹ per cm³ that give the coefficient the carriers' own sign, and leave the Fermi level within 0.5 eV of the gap. At 600 and 900 K it is still rising at one of those limits. At 600 K its coefficient is under 100 μV/K in size, so the carriers' own conduction of heat would leave a poor thermoelectric."], "on_the_method": {"known_error": "In our only tests with gaps over 1 eV in r²SCAN, on three oxides and TiCoSb, whose gaps reach 2.2 eV, it fell short of all 14 measured coefficients, typically by a third."}}, "run_times": {"this_property": ["r²SCAN+SOC single point with band energies, 3 runs (8 atoms, 75 k-points): from 17 s (bands at 30 k-points) to 49 s (bands at 78 k-points) on 16 vCPUs (AMD EPYC), summing to 83 s.", "r²SCAN+SOC single point with band energies, 3 runs (8 atoms, 75 k-points): from 24 s (bands at 3 k-points) to 25 s (bands at 4 k-points) on 4 vCPUs (AMD EPYC), summing to 73 s.", "Gaussian-process model of a hybrid's correction to the bands, 3 runs: 1 s each on 4 vCPUs (Intel Xeon), summing to 3 s.", "HSE06+SOC single point with band energies, 2 runs (8 atoms, 3×3×3 k-mesh, light settings): 2.6 min (bands at 13 k-points) and 2.7 min (bands at 18 k-points) on 16 vCPUs (AMD EPYC).", "BoltzTraP2, band interpolation and Boltzmann transport (8 atoms, 10 bands, 133 irreducible k-points): 8 s on 4 vCPUs (Intel Xeon).", "BoltzTraP2, band interpolation and search for valleys (8 atoms, 10 bands, 133 irreducible k-points): 7 s on 4 vCPUs (Intel Xeon).", "Together these used 1.9 vCPU-hours."]}}